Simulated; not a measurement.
{"title": "Ligand exchange on a hydrogen-ended face, on Si(100)-(2×1), with one H on each dimer atom: Ta(NMe₂)₅ binds at Si–H and loses NMe₂ as HNMe₂", "sort": "ligand exchange on a hydrogen-ended face", "process": "Steps of this sort occur in a precursor's half-cycle of atomic layer deposition. These molecules and this surface are one of many combinations that were calculated for comparison, and need not be a working process.", "equation": "Si–H* + Ta(NMe₂)₅ → Si–Ta(NMe₂)₄* + HNMe₂", "notation": "A star marks what is bound to the surface. NMe₂ is dimethylamido.", "surface": "Si(100)-(2×1), with one H on each dimer atom", "molecules": ["Ta(NMe₂)₅, pentakis(dimethylamido)tantalum (PDMAT)", "HNMe₂, dimethylamine"], "series": [{"series": "on several surfaces: Ta(NMe₂)₅ binds at X–H and loses NMe₂ as HNMe₂", "what_changes": "the surface", "here": "Si(100)-(2×1), with one H on each dimer atom"}, {"series": "on Si(100)-(2×1), with one H on each dimer atom: TaL₅ binds at Si–H and loses L as HL", "what_changes": "the ligand L", "here": "NMe₂"}, {"series": "on Si(100)-(2×1), with one H on each dimer atom: a precursor of Ta binds at Si–H and loses NMe₂ as HNMe₂", "what_changes": "the rest of the precursor", "here": "Ta(NMe₂)₅"}], "method": {"slab": "The slab was cut from the bulk crystal, with 7 atomic layers and an H-capped back. The lowest 2 layers and their H are held. The cell has r²SCAN+rVV10's own lattice constants. This is the flat monohydride, whereas a wafer that was last cleaned in HF is rougher and richer in H. For this record DFT relaxed all but the 32 held atoms of the slab's 80 (Si₅₆H₂₄), in a periodic cell of 10.87 by 10.87 Å at 90° (1.18 nm²) that is 30 Å high. Any DFT that went into making the slab beforehand, as for its lattice constants, was done in our DFT code, another plane-wave PAW code.", "dft": "Plane-wave PAW DFT in VASP 6.6.1, with a cutoff of 500 eV, a 2×2 mesh of k-points shifted from Γ by 0.5 and 0.5 of a step, Gaussian smearing of 0.01 eV and a dipole correction. Each gas is one molecule in a box, at the same cutoff. The PAW datasets are VASP's C_GW_new, H_GW, N_GW_new, Si and Ta_sv_GW, whose projectors are applied in real space on slabs. Structures were converged on r²SCAN+rVV10's own forces, to 0.03 eV/Å unless a doubt says otherwise, by our optimiser, in which a learned potential only chooses the next point. Each energy is then a single point from a fresh start, with its total moment held at a whole number. Where a closed shell on a slab had orbitals that polarise easily, or a narrow gap, a start with opposed moments was tried too, and a triplet if that won, if the gap was narrow or, in r²SCAN+rVV10, if one atom had filled and empty levels close together. A molecule with a small gap was tried at other total moments. Other methods began from r²SCAN+rVV10's moments, and on a slab kept an open shell's total. The lowest state is given, and that search can miss a lower one. The values in HSE06-D3(BJ), rev-vdW-DF2 and RPBE are such single points on r²SCAN+rVV10's structures, and not those methods' own minima or saddles. RPBE has no dispersion term, so can put a state that dispersion binds, as it does a large adsorbed molecule, far too high. The values on a finer k-mesh are single points on the same structures. Short launches in RPBE start each run, seed its spins, and print the charges of r²SCAN+rVV10's orbitals, which they then hold still. Their energies and forces, of which VASP can warn, aren't used.", "search": "Paths were searched with the potential PET-MAD (PET-MAD-S 1.6, learned from r²SCAN without spin), with D3(BJ) added. From 2 choices of reacting atoms it relaxed 212 poses with the bonds half made, tried to climb from 24 of them to saddles, and drove the bonds from 20 other starts, and found 13 paths, repeats included. A second learned potential made 129 further searches for saddles and relaxed 200 poses of the adsorbed gas. 2 of the lowest paths were then tried in DFT. The record gives one that runs downhill from the gas if there is one, and otherwise the lowest, preferring those without side reactions. Each saddle has a negative curvature in DFT, and was followed down on both sides. A lower path, or another reaction altogether, may exist. Any barrier between the gas and the path's start wasn't searched for in DFT.", "zero_point_terms": "They are harmonic, from the vibrations of 20 atoms at and around the reacting bonds, with all the others held. Each is for r²SCAN+rVV10's own states, and needn't suit a method whose value is between others. None is given for a value whose free molecule isn't wholly among those atoms. DFT's are from central differences of 0.03 Å, which soften the turning of an X–H, so that a free H₂'s or HF's reads up to about 200i cm⁻¹. "}, "known_errors": ["This sort of step hasn't been checked against measurements. Where 17 of our saddles' energies from the gas were set against experiments, mostly for small molecules on silicon and metals, r²SCAN+rVV10 was off by 0.38 eV on average (70% of their mean size), and too low in 16. On the same structures the error was 0.30 eV (55%) in rev-vdW-DF2, 0.28 eV (51%) in RPBE. These checks, and any counts of repeated searches, are from calculations in our DFT code, another code. On our DFT code's structures for 81 cases, VASP's barriers and energies differed from that code's by a mean 0.016 eV in r²SCAN+rVV10 (1.4% of their mean size), by 0.009 eV or less in HSE06-D3(BJ) and RPBE (under 1%), and by 0.031 eV in rev-vdW-DF2 (3%). In the 38 quickest of 64 cases that were repeated whole, r²SCAN+rVV10's values differed by a median 0.013 eV (1%). But three of those searches ended with another path or site, and had values up to fourfold, or 1.5 eV, apart.", "In 97 random steps of this kind, searched with one potential, a second search with twice the tries found a path more than 0.1 eV lower, or one with no barrier, in 16, where barriers averaged 0.9 eV. Three slower ones hadn't ended, and neither search can find a mechanism that wasn't among its routes.", "In our DFT code, a finer k-mesh moved barriers and reaction energies by under 0.01 eV on average (under 1%), and by 0.17 eV at most.", "Energies are electronic ones, extrapolated to no smearing, with no zero-point, thermal or entropy terms and no spin–orbit coupling. They hold for this slab and coverage, and the slab's size wasn't varied for this case."], "doubts": ["Some of these results are doubtful; see the notes after them."], "reacting_bonds": {"site_and_mechanism": "at a SiH bonded to three Si, with that group's own hydrogen", "bonds_to_form": ["H79–N83", "Ta81–Si55"], "bonds_to_break": ["Si55–H79"], "bonds_free_to_break_or_stay": ["Ta81–N83"]}, "outcome": "Two saddles were found on the path. The path's largest rise is from the adsorbed complex to the products apart.", "values": [{"quantity": "barrier", "definition": "The energy of saddle 2 less that of the adsorbed complex. It's the path's largest rise from a minimum to a later saddle. The path itself starts 0.20 eV above the latter, and no barrier between those two was calculated. In HSE06-D3(BJ) and RPBE, another of the path's saddles or minima gives a larger value, which is the one given.", "eV": {"r²SCAN+rVV10": 0.79, "HSE06-D3(BJ)": 0.75, "rev-vdW-DF2": 0.75, "RPBE": 0.71, "r²SCAN+rVV10 on a finer k-mesh": 0.79}, "agreement": "The slab's 3 methods with dispersion span 0.04 eV, or 5% of r²SCAN+rVV10's value.", "zero_point_term_to_add_eV": {"r²SCAN+rVV10": 0.12}}, {"quantity": "saddle's energy from the gas", "definition": "The energy of saddle 2 less that of the reactants apart. It's negative where the saddle lies below the gas's level. In HSE06-D3(BJ) and RPBE, another of the path's saddles or minima gives a larger value, which is the one given.", "eV": {"r²SCAN+rVV10": -0.02, "HSE06-D3(BJ)": -0.2, "rev-vdW-DF2": -0.06, "RPBE": 1.32, "r²SCAN+rVV10 on a finer k-mesh": -0.02}, "agreement": "The slab's 3 methods with dispersion agree on the sign, and span 0.18 eV."}, {"quantity": "reverse barrier", "definition": "The energy of saddle 2 less that of the path's end. It's the largest such rise on the way back from the path's end. In HSE06-D3(BJ) and RPBE, another of the path's saddles or minima gives a larger value, which is the one given.", "eV": {"r²SCAN+rVV10": 0.57, "HSE06-D3(BJ)": 0.68, "rev-vdW-DF2": 0.52, "RPBE": -0.27, "r²SCAN+rVV10 on a finer k-mesh": 0.57}, "agreement": "The slab's 3 methods with dispersion span 0.16 eV, or 28% of r²SCAN+rVV10's value. RPBE, without dispersion, has the opposite sign to r²SCAN+rVV10.", "zero_point_term_to_add_eV": {"r²SCAN+rVV10": -0.04}}, {"quantity": "largest rise", "definition": "Each method's own largest rise from one state to a later one, between the reactants and the products, among the states that it calculated. In r²SCAN+rVV10 it's from the adsorbed complex to the products apart.", "eV": {"r²SCAN+rVV10": 1.03, "HSE06-D3(BJ)": 0.8, "rev-vdW-DF2": 0.97, "RPBE": 1.59, "r²SCAN+rVV10 on a finer k-mesh": 1.03}, "agreement": "The slab's 3 methods with dispersion span 0.23 eV, or 22% of r²SCAN+rVV10's value.", "zero_point_term_to_add_eV": {"r²SCAN+rVV10": 0.08}}, {"quantity": "adsorption energy", "definition": "The energy of the adsorbed complex less that of the reactants apart. It's negative where the gas binds, before it reacts. Only places near the reacting sites were searched.", "eV": {"r²SCAN+rVV10": -0.81, "HSE06-D3(BJ)": -0.95, "rev-vdW-DF2": -0.81, "RPBE": 0.61, "r²SCAN+rVV10 on a finer k-mesh": -0.81}, "agreement": "The slab's 3 methods with dispersion agree on the sign, and span 0.14 eV, or 17% of r²SCAN+rVV10's value. RPBE, without dispersion, has the opposite sign to r²SCAN+rVV10."}, {"quantity": "reaction energy", "definition": "The energy of the products apart less that of the reactants apart. It's negative where the step releases energy. The surface after was relaxed from this path's end, and may not be in its lowest form.", "eV": {"r²SCAN+rVV10": 0.22, "HSE06-D3(BJ)": -0.15, "rev-vdW-DF2": 0.16, "RPBE": 1.24, "r²SCAN+rVV10 on a finer k-mesh": 0.22}, "agreement": "The slab's 3 methods with dispersion disagree on the sign, and span 0.37 eV, or 168% of r²SCAN+rVV10's value. RPBE, without dispersion, has the same sign as r²SCAN+rVV10."}, {"quantity": "reaction energy to the lowest product found", "definition": "The same equation's energy, to the lowest product of a separate search over sites and conformers, which a learned potential proposed and DFT relaxed. No path to that product was calculated. This case's series take this value. Its route or site, before it relaxed: at a SiH bonded to three Si, with that group's own hydrogen. In it Si55 is bonded to Si42, Si47, Si54 and Ta81; Ta81 is bonded to N110, N119, N101, N92 and Si55.", "eV": {"r²SCAN+rVV10": -0.17, "HSE06-D3(BJ)": -0.5, "rev-vdW-DF2": -0.22, "RPBE": 1.04, "r²SCAN+rVV10 on a finer k-mesh": -0.17}, "agreement": "The slab's 3 methods with dispersion agree on the sign, and span 0.33 eV, or 194% of r²SCAN+rVV10's value. RPBE, without dispersion, has the opposite sign to r²SCAN+rVV10."}, {"quantity": "reaction energy before anything leaves", "definition": "The energy of the path's end less that of the reactants apart.", "eV": {"r²SCAN+rVV10": -0.59, "HSE06-D3(BJ)": -0.88, "rev-vdW-DF2": -0.58, "RPBE": 1.59, "r²SCAN+rVV10 on a finer k-mesh": -0.59}, "agreement": "The slab's 3 methods with dispersion agree on the sign, and span 0.30 eV, or 51% of r²SCAN+rVV10's value. RPBE, without dispersion, has the opposite sign to r²SCAN+rVV10."}, {"quantity": "desorption energy of what leaves", "definition": "The energy of the products apart less that of the path's end. It includes the surface's relaxation afterwards, and no barrier to it was searched for.", "eV": {"r²SCAN+rVV10": 0.81, "HSE06-D3(BJ)": 0.74, "rev-vdW-DF2": 0.74, "RPBE": -0.35, "r²SCAN+rVV10 on a finer k-mesh": 0.81}, "agreement": "The slab's 3 methods with dispersion agree on the sign, and span 0.07 eV, or 9% of r²SCAN+rVV10's value. RPBE, without dispersion, has the opposite sign to r²SCAN+rVV10.", "zero_point_term_to_add_eV": {"r²SCAN+rVV10": -0.08}}], "notes": ["The first search's path had its top at -0.02 eV from the reactants apart in r²SCAN+rVV10, and a saddle at which none of the step's bonds was clearly changing. So the search was repeated from another seed. That gave a path whose saddles and end reach -0.02 eV, and whose last energy, with any further reactions, is +0.21 eV. It was less sound or not clearly better, so this record gives the first. The first's last energy is +0.22 eV.", "No rate is given, since the barrier or the vibrations that were calculated don't support one.", "HSE06-D3(BJ)'s exact exchange is on VASP's coarser grid (PRECFOCK = Fast). "], "states": {"about": "All of these are r²SCAN+rVV10's, unless a key names another method. An atom's number is its place in the cell, and a bonded neighbour is any atom within about 1.3 times the sum of the covalent radii, which at a saddle can be a mere contact. Energies count from the surface before the step, with any arriving gas far away. An imaginary wavenumber is from DFT's curvature along a direction that the optimiser's model gave, so its size is roughly a lower limit. Stiff vibrations are the harmonic ones above 1300 cm⁻¹, of the atoms around the reacting bonds alone. A slab's gap and edges are those of the whole thin slab at its k-points, surface states and underside included, so they aren't the material's own. Those points omit Γ, so they can overstate even the slab's gap, and serve only to compare states. Where a molecule has no bound empty level, its LUMO is a state of its box. The dipole is the whole cell's, and is positive where its positive end is on top. Bader's charges are left out where their basins were doubtful, and on a slab with covalent bonds between like atoms, where their signs can mislead. Hirshfeld's are on another scale, and are usually several times smaller. ", "in_order": [{"state": "the surface before the step", "is": "a minimum", "lengths_Å": {"Si55–H79": 1.49}, "stiff_vibrations_per_cm": [2152, 2159], "bonded_neighbours_Å": {"Si55": "H79 1.49, Si47 2.35, Si42 2.36, Si54 2.41", "H79": "Si55 1.49"}, "hirshfeld_charges_e": {"Si55": 0.07, "H79": -0.07}, "gap_eV": {"r²SCAN+rVV10": 1.69, "HSE06-D3(BJ)": 2.12}, "band_edges_from_the_vacuum_eV": {"r²SCAN+rVV10": {"highest_filled": -5.26, "lowest_empty": -3.56}, "HSE06-D3(BJ)": {"highest_filled": -5.5, "lowest_empty": -3.38}}, "dipole_e_Å": 0.04}, {"state": "the arriving gas", "is": "a molecule of TaC₁₀H₃₀N₅", "lengths_Å": {"Ta81–N83": 2.03}, "bonded_neighbours_Å": {"Ta81": "N110 1.99, N83 2.03, N119 2.03, N92 2.04, N101 2.04", "N83": "C84 1.44, C82 1.45, Ta81 2.03"}, "hirshfeld_charges_e": {"N83": -0.23}, "homo_lumo_gap_eV": {"r²SCAN+rVV10": 3.61, "HSE06-D3(BJ)": 4.43}}, {"state": "the adsorbed complex", "is": "a minimum off the path, the lowest that was found with the gas whole, which may lie at another site", "energy_eV": -0.81, "lengths_Å": {"Ta81–N83": 2.04, "Ta81–H79": 3.22, "H108–H76": 2.25}, "bonded_neighbours_Å": {"H76": "Si52 1.49", "H79": "Si55 1.50", "Ta81": "N110 1.99, N83 2.04, N119 2.04, N101 2.04, N92 2.04", "N83": "C84 1.44, C82 1.45, Ta81 2.04", "H108": "C102 1.10"}, "hirshfeld_charges_e": {"H76": -0.06, "H79": -0.06, "N83": -0.23, "H108": 0.03}, "gap_eV": {"r²SCAN+rVV10": 1.16, "HSE06-D3(BJ)": 1.88}, "dipole_e_Å": 0.26}, {"state": "the path's start", "is": "a minimum", "energy_eV": -0.61, "lengths_Å": {"H79–N83": 2.62, "Ta81–Si55": 4.96, "Si55–H79": 1.49, "Ta81–N83": 2.02}}, {"state": "saddle 1", "is": "a saddle", "energy_eV": -0.08, "lengths_Å": {"H79–N83": 1.33, "Ta81–Si55": 4.6, "Si55–H79": 1.82, "Ta81–N83": 2.13}, "angles_deg": {"Si55–H79–N83": 164, "Ta81–N83–H79": 113, "H79–Si55–Ta81": 18, "N83–Ta81–Si55": 36}, "imaginary_wavenumber_per_cm": 962, "bonded_neighbours_Å": {"Si55": "H79 1.82, Si47 2.37, Si42 2.37, Si54 2.42", "H79": "N83 1.33, Si55 1.82", "Ta81": "N119 1.96, N110 2.00, N92 2.04, N101 2.05, N83 2.13", "N83": "H79 1.33, C82 1.47, C84 1.47, Ta81 2.13"}, "hirshfeld_charges_e": {"Si55": -0.03, "H79": 0.0, "N83": -0.15}, "gap_eV": {"r²SCAN+rVV10": 1.58, "HSE06-D3(BJ)": 2.03}, "dipole_e_Å": 1.1}, {"state": "intermediate 1", "is": "a minimum", "energy_eV": -0.15, "lengths_Å": {"H79–N83": 1.1, "Ta81–Si55": 4.7, "Si55–H79": 2.19, "Ta81–N83": 2.19}}, {"state": "saddle 2", "is": "a saddle", "energy_eV": -0.02, "lengths_Å": {"H79–N83": 1.07, "Ta81–Si55": 4.59, "Si55–H79": 2.3, "Ta81–N83": 2.21}, "angles_deg": {"Si55–H79–N83": 154, "Ta81–N83–H79": 105, "H79–Si55–Ta81": 25, "N83–Ta81–Si55": 42}, "bonded_neighbours_Å": {"Si55": "Si47 2.38, Si42 2.38, Si54 2.42", "H79": "N83 1.07", "Ta81": "N119 1.96, N110 1.99, N92 2.03, N101 2.04, N83 2.21", "N83": "H79 1.07, C84 1.48, C82 1.48, Ta81 2.21"}, "hirshfeld_charges_e": {"Si55": -0.1, "H79": 0.05, "N83": -0.12}, "gap_eV": {"r²SCAN+rVV10": 1.49, "HSE06-D3(BJ)": 1.9}, "dipole_e_Å": 1.61}, {"state": "the path's end", "is": "a minimum", "energy_eV": -0.59, "lengths_Å": {"H79–N83": 1.02, "Ta81–Si55": 3.17, "Si55–H79": 2.94, "Ta81–N83": 2.39}, "bonded_neighbours_Å": {"Si55": "Si47 2.41, Si42 2.44, Si54 2.44, Ta81 3.17", "H79": "N83 1.02", "Ta81": "N119 1.99, N110 2.02, N101 2.02, N92 2.04, N83 2.39, Si55 3.17", "N83": "H79 1.02, C84 1.47, C82 1.47, Ta81 2.39"}, "hirshfeld_charges_e": {"Si55": -0.08, "H79": 0.08, "N83": -0.12}, "gap_eV": {"r²SCAN+rVV10": 1.66, "HSE06-D3(BJ)": 2.08}, "dipole_e_Å": 0.89}, {"state": "the surface after the step", "is": "a minimum", "lengths_Å": {"Ta81–Si55": 2.89}, "stiff_vibrations_per_cm": [2136], "bonded_neighbours_Å": {"Si55": "Si54 2.42, Si47 2.42, Si42 2.42, Ta81 2.89", "Ta81": "N119 1.96, N101 1.98, N92 2.00, N110 2.02, Si55 2.89"}, "hirshfeld_charges_e": {"Si55": -0.08}, "gap_eV": {"r²SCAN+rVV10": 1.67, "HSE06-D3(BJ)": 2.1}, "band_edges_from_the_vacuum_eV": {"r²SCAN+rVV10": {"highest_filled": -4.02, "lowest_empty": -2.35}, "HSE06-D3(BJ)": {"highest_filled": -4.29, "lowest_empty": -2.19}}, "dipole_e_Å": 0.85}, {"state": "the leaving gas", "is": "a molecule of C₂H₇N", "lengths_Å": {"H79–N83": 1.01}, "bonded_neighbours_Å": {"H79": "N83 1.01", "N83": "H79 1.01, C82 1.45, C84 1.45"}, "hirshfeld_charges_e": {"H79": 0.1, "N83": -0.17}, "homo_lumo_gap_eV": {"r²SCAN+rVV10": 5.13, "HSE06-D3(BJ)": 5.61}}]}, "structures": {"about": "Positions in Å of the reacting groups and the atoms that hold them, with the vacuum along +z. The slab is periodic in its plane, so two bonded atoms may be printed a cell apart. The minima and saddles are r²SCAN+rVV10's.", "the path's start": "Si42 6.87 9.44 13.74; Si47 9.60 12.15 13.72; Si54 10.38 8.65 14.93; Si55 8.69 10.36 14.94; H79 8.38 10.75 16.34; Ta81 8.77 11.61 19.74; C82 6.03 11.80 18.35; N83 7.43 12.16 18.32; C84 7.70 13.16 17.32; H85 5.68 11.39 17.38; H86 5.83 11.04 19.12; H87 5.39 12.67 18.57; H88 8.76 13.41 17.28; H89 7.13 14.09 17.50; H90 7.40 12.81 16.31; C91 8.99 8.65 20.11; N92 8.33 9.65 19.29; C93 7.56 8.97 18.28; H94 8.26 7.96 20.57; H95 9.57 9.11 20.91; H96 9.68 8.02 19.51; H97 7.06 9.68 17.62; H98 6.78 8.32 18.72; H99 8.19 8.31 17.65; C100 10.54 14.27 19.50; N101 9.31 13.59 19.87; C102 8.30 14.58 20.19; H103 11.29 13.55 19.17; H104 10.95 14.85 20.34; H105 10.37 14.98 18.68; H106 8.58 15.18 21.07; H107 7.34 14.11 20.40; H108 8.15 15.30 19.36; C109 6.96 10.61 22.00; N110 8.01 11.53 21.57; C111 8.38 12.40 22.68; H112 6.70 9.93 21.19; H113 6.06 11.16 22.30; H114 7.29 10.02 22.86; H115 8.75 11.81 23.53; H116 9.15 13.11 22.37; H117 7.51 12.98 23.03; C118 11.65 11.46 20.74; N119 10.73 11.21 19.66; C120 11.38 10.70 18.48; H121 11.13 11.89 21.60; H122 12.15 10.53 21.06; H123 12.45 12.17 20.45; H124 12.10 11.43 18.07; H125 11.93 9.77 18.68; H126 10.65 10.49 17.69", "saddle 1": "Si42 6.92 9.46 13.75; Si47 9.57 12.10 13.74; Si54 10.33 8.70 14.94; Si55 8.63 10.41 15.10; H79 8.15 10.94 16.77; Ta81 8.76 11.29 19.61; C82 6.24 11.31 17.84; N83 7.68 11.63 17.80; C84 7.87 12.96 17.21; H85 5.88 11.10 16.83; H86 6.06 10.42 18.46; H87 5.66 12.15 18.25; H88 8.94 13.22 17.21; H89 7.32 13.73 17.76; H90 7.53 12.96 16.17; C91 9.64 8.49 19.75; N92 8.77 9.35 18.96; C93 8.00 8.52 18.06; H94 9.06 7.74 20.31; H95 10.23 9.06 20.47; H96 10.33 7.94 19.09; H97 7.40 9.11 17.37; H98 7.33 7.85 18.61; H99 8.66 7.88 17.46; C100 9.27 14.39 19.80; N101 8.43 13.25 20.12; C102 7.16 13.72 20.64; H103 10.21 14.07 19.35; H104 9.50 14.97 20.71; H105 8.78 15.07 19.09; H106 7.30 14.32 21.55; H107 6.50 12.88 20.88; H108 6.65 14.37 19.91; C109 7.12 9.58 21.57; N110 7.97 10.74 21.35; C111 8.15 11.45 22.61; H112 6.98 9.02 20.64; H113 6.13 9.89 21.94; H114 7.55 8.91 22.32; H115 8.66 10.80 23.34; H116 8.75 12.35 22.47; H117 7.19 11.74 23.05; C118 11.51 12.06 20.68; N119 10.71 11.55 19.59; C120 11.52 11.11 18.46; H121 10.87 12.42 21.49; H122 12.18 11.28 21.08; H123 12.14 12.90 20.34; H124 12.12 11.94 18.07; H125 12.21 10.30 18.76; H126 10.90 10.73 17.65", "saddle 2": "Si42 6.95 9.47 13.76; Si47 9.54 12.07 13.77; Si54 10.34 8.70 14.92; Si55 8.63 10.39 15.19; H79 7.70 10.49 17.29; Ta81 8.74 10.97 19.73; C82 5.97 10.33 18.48; N83 7.24 11.00 18.11; C84 6.92 12.30 17.48; H85 5.38 10.12 17.59; H86 6.17 9.38 19.00; H87 5.40 10.98 19.14; H88 7.83 12.79 17.15; H89 6.37 12.93 18.17; H90 6.30 12.11 16.59; C91 9.94 8.34 19.84; N92 8.89 9.04 19.11; C93 8.28 8.10 18.19; H94 9.52 7.46 20.36; H95 10.42 8.98 20.59; H96 10.71 7.98 19.15; H97 7.61 8.58 17.46; H98 7.69 7.34 18.73; H99 9.05 7.57 17.61; C100 8.81 14.07 19.45; N101 8.21 12.90 20.09; C102 7.01 13.31 20.81; H103 9.67 13.78 18.84; H104 9.15 14.79 20.22; H105 8.09 14.59 18.81; H106 7.26 14.04 21.60; H107 6.52 12.46 21.27; H108 6.29 13.81 20.14; C109 7.63 9.21 21.99; N110 8.24 10.47 21.60; C111 8.51 11.28 22.77; H112 7.44 8.58 21.13; H113 6.67 9.39 22.51; H114 8.27 8.66 22.70; H115 9.22 10.77 23.44; H116 8.93 12.25 22.49; H117 7.59 11.46 23.35; C118 11.40 12.28 20.37; N119 10.62 11.44 19.48; C120 11.44 10.93 18.38; H121 10.78 12.69 21.17; H122 12.22 11.70 20.83; H123 11.85 13.12 19.82; H124 11.88 11.77 17.83; H125 12.26 10.31 18.77; H126 10.85 10.34 17.68", "the path's end": "Si42 6.97 9.49 13.84; Si47 9.54 12.07 13.82; Si54 10.37 8.69 14.96; Si55 8.67 10.41 15.34; H79 6.60 9.25 17.07; Ta81 8.39 10.83 18.47; C82 5.41 9.32 18.69; N83 6.29 9.98 17.71; C84 5.49 10.89 16.87; H85 4.50 8.95 18.20; H86 5.93 8.48 19.15; H87 5.13 10.04 19.46; H88 6.14 11.47 16.22; H89 4.93 11.58 17.52; H90 4.77 10.32 16.27; C91 9.85 8.45 19.62; N92 8.91 8.86 18.58; C93 8.47 7.69 17.86; H94 9.41 7.68 20.27; H95 10.14 9.30 20.24; H96 10.75 8.01 19.17; H97 7.99 7.96 16.91; H98 7.77 7.07 18.44; H99 9.33 7.05 17.59; C100 8.14 13.64 17.30; N101 7.60 12.68 18.26; C102 6.43 13.25 18.91; H103 9.08 13.29 16.89; H104 8.31 14.62 17.79; H105 7.44 13.81 16.47; H106 6.71 14.14 19.50; H107 5.97 12.52 19.58; H108 5.68 13.58 18.18; C109 7.42 9.66 21.20; N110 7.81 10.81 20.40; C111 7.95 11.95 21.29; H112 7.41 8.75 20.60; H113 6.42 9.80 21.63; H114 8.12 9.51 22.04; H115 8.72 11.76 22.05; H116 8.23 12.85 20.75; H117 7.01 12.16 21.83; C118 10.62 12.82 19.18; N119 10.25 11.54 18.60; C120 11.45 10.81 18.25; H121 9.75 13.43 19.39; H122 11.18 12.67 20.12; H123 11.29 13.38 18.50; H124 12.09 11.43 17.61; H125 12.04 10.55 19.15; H126 11.22 9.89 17.71"}, "notes_on_the_results": {"doubts": ["At saddle 2 none of the step's own bonds is clearly forming or breaking: each is either well beyond a bond's length or little changed by the unstable mode, in which H90 moves most. So it's either a very loose saddle or that of another motion on the way, such as a group's turning. Values that rest on it are this path's, and a better path may lie lower."]}, "run_times": ["search for the step's paths with the learned potential PET-MAD and D3(BJ), 2 runs (126 atoms): 7,138 to 10,951 s each on 16 vCPUs (AMD EPYC).", "first guesses at the step's saddles with the learned potential PET-MAD and D3(BJ), 2 runs (126 atoms): 579 to 641 s each on 16 vCPUs (AMD EPYC).", "searches for saddles and their ends with a learned potential, and not DFT, 6 runs (126 atoms): 9 to 247 s each on one shared H100.", "relaxations with a learned potential, and not DFT, 3 runs (116 to 126 atoms): 19 to 34 s each on one shared H100.", "checks of the proposed structures with the learned potential PET-MAD and D3(BJ), 3 runs (126 atoms): 85 to 278 s each on 8 vCPUs (AMD EPYC).", "search for the lowest product with the learned potential PET-MAD and D3(BJ) (126 atoms): 663 s on 16 vCPUs (AMD EPYC).", "single points of a molecule or a capped cluster in HSE06-D3(BJ), ωB97M-V, r²SCAN+rVV10, in a triple-zeta basis, in PySCF, 2 runs (10 to 14 atoms): 28 to 55 s each on 8 vCPUs (AMD EPYC).", "single points of a molecule or a capped cluster in HSE06-D3(BJ), ωB97M-V, r²SCAN+rVV10, in a triple-zeta basis, in PySCF (46 atoms): 842 s on 16 vCPUs (AMD EPYC)."]}